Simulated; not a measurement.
{"formula": "MoO3", "space_group": "Pna2_1", "property": "point defect", "of": {"defect": "O vacancy", "site": ["O", "4a", 0.1987, 0.2867, 0.4594]}, "method": {"name": "DD-RSH-CAM supercell at one k-point, with the atoms held where r²SCAN left them after a search in PBEsol, and corrected for its size", "program": "VASP 6.6.1, with our DFT code for the band gap and the permittivities, and pydefect 0.10.1 for the correction", "known_error": "Seven anion vacancies' levels were 0.2 eV from measured ones on average."}, "notes": ["VASP then ran DD-RSH-CAM on three of the defect's structures and on the perfect cell, with the atoms held. Those are the states that were stable in r²SCAN or might become so, and the hybrid hasn't tested any other charge. The valence-band top is the perfect cell's highest level, moved by r²SCAN's step from its k-point to the true top, and the gap of 3.9 eV is DD-RSH-CAM's by our DFT code. DD-RSH-CAM's share of exact exchange falls from 100% at short range to 19% at long range, which is the inverse of the crystal's electronic permittivity, and is half way between at 0.4 Å. Where a band edge is made of d levels whose shell isn't full, DD-RSH-CAM's gap can be far too wide: by 1 to 3 eV in the monoxides from MnO to NiO (Liu et al., 2020, J. Phys.: Condens. Matter 32, 015502). In our tests it is 0.7 eV too wide in TiO₂, whose shell is empty, and in LiCoO₂, whose cobalt has no moment, it is 6.5 eV where HSE06 gives 4.2.", "The remaining notes are on the crystal's structure and ground state.", "The gap in r²SCAN is typically 20 to 30% too narrow, by our tests."], "caution": "Some of these results are doubtful; see the notes after them.", "values": {"host_band_gap_eV": 3.9, "stable_charges": [2, 1, 0], "further_charges_may_be_stable": true, "transition_levels": [{"charges": "+2/+1", "above_valence_band_eV": 3.13, "below_conduction_band_eV": 0.77}, {"charges": "+1/0", "above_valence_band_eV": null, "below_conduction_band_eV": null}]}, "structure": {"cell": {"a": 5.587, "b": 5.423, "c": 7.163}, "sites": [["Mo", "4a", 0.0834, 0.006, 0], ["O", "4a", 0.0083, 0.9309, 0.2479], ["O", "4a", 0.1987, 0.2867, 0.4594], ["O", "4a", 0.2488, 0.271, 0.0362]], "relaxed_in": "r²SCAN", "starting_structure": "a calculated one from the Materials Project"}, "ground_state": {"method": "r²SCAN", "program": "our DFT code", "energy_above_hull_meV_per_atom": 0, "magnetic_order": "none"}, "notes_on_the_results": {"notes": ["Charges from +2 to 0 were calculated, in a supercell of 64 atoms whose images lie 10.6 Å apart. There, at one mean-value k-point, away from Γ, VASP relaxed six defect structures with PBEsol, and then, with r²SCAN, the best at each charge that the defect held. A relaxation stops, often at its first step in the second functional, once it is predicted to gain under 4 meV more in the first or 8 meV in the second, and that gain is counted. One that runs out of steps may have up to 50 meV left. The size correction (after Kumagai and Oba) uses a static permittivity of 10 to 125 by axis. Of three sites it is on the one that is lowest at a charge of +2, by 0.00 and 1.03 eV in PBEsol. Its other charges were started only there, and on another site its levels may differ.", "As the Fermi level rises through the gap, the defect's charge goes from +2 to +1, then 0. (+2/+1) lies 3.13 eV above the valence-band top and 0.77 eV below the conduction-band bottom. (+1/0) isn't settled: at a charge of 0, a further electron may well be held like the one before it, but this method can't show by how much. It isn't known whether the defect can turn negative.", "Counting from the valence-band top, the study from r²SCAN's energies, in HSE06's gap of 3.1 eV, has (+2/+1) at 2.43 eV; (+1/0) not settled. That puts (+2/+1) 0.65 eV below HSE06's conduction-band bottom. That study's energy at a charge of +1 isn't plain r²SCAN's, whose self-interaction tends to spread a carrier. The trapped electron's energy is taken from its orbital, as calculated in the same structure without that carrier. Not all of that study's levels are settled.", "At a charge of +2, its nearest Mo (at first 1.73 Å away) moves about 0.65 Å outwards. At a charge of +1, with one unpaired electron and 54% of the atoms' spin on one Mo, its nearest Mo (at first 1.73 Å away) moves about 0.6 Å outwards.", "At a charge of +1, DD-RSH-CAM leaves a force of 3.3 eV/Å, net of any in the perfect cell, on an atom, so that state might gain up to some tenths of an eV by relaxing. With self-interaction taken out, the study in r²SCAN traps an electron 0.65 eV from the conduction-band bottom, at a charge of +1. Methods can differ by half an eV or more on such a carrier, even on one structure.", "The remaining notes are on the crystal's structure and ground state.", "The crystal's relaxation began in space group Pc with 16 atoms in the primitive cell, and ended within 0.03 Å of the higher symmetry of space group Pna2_1."]}, "run_times": {"this_property": ["Our DFT code, r²SCAN DFPT permittivity and Born charges with their ground state (16 atoms, 72 k-points, further k-points of its own for the field's response): 19 s on 16 vCPUs (AMD EPYC).", "Our DFT code, RPA@r²SCAN dielectric matrix at one q-point with its ground state (16 atoms, 2 k-points, 905 empty bands, 150 eV screening cutoff): 15 s on 16 vCPUs (AMD EPYC).", "Our DFT code, DD-RSH-CAM single point (16 atoms, 54 k-points): 59 s on 16 vCPUs (AMD EPYC).", "Our DFT code, DD-RSH-CAM's screened stand-in single point with band energies (16 atoms, 54 k-points, bands at 3 k-points): 92 s on 16 vCPUs (AMD EPYC).", "Our DFT code, r²SCAN single point (16 atoms, 48 k-points): 7 s on 4 vCPUs (AMD EPYC).", "Our DFT code, HSE06 single point with band energies (16 atoms, 54 k-points, bands at 3 k-points): 83 s on 16 vCPUs (AMD EPYC).", "Our DFT code, r²SCAN single point with band energies (16 atoms, 96 k-points, bands at 4 k-points): 16 s on 4 vCPUs (AMD EPYC).", "Our DFT code, r²SCAN DFPT Γ-point phonons, permittivity and Born charges with their ground state (16 atoms, 72 k-points, further k-points of its own for the field's response): 53 s on 16 vCPUs (AMD EPYC).", "Our DFT code, r²SCAN DFPT Γ-point phonons with their ground state (16 atoms, 280 k-points): 2.0 min on 16 vCPUs (AMD EPYC).", "pydefect, finite-size charge corrections, 13 runs: 2 to 4 s each on 4 vCPUs (AMD EPYC), summing to 37 s.", "Its runs, timed or not, include those on the perfect crystal, and the semilocal search for the defect's structures."]}}